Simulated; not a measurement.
{"formula": "Ba2HgF6", "space_group": "Immm", "property": "refractive index and optical absorption", "method": {"name": "r²SCAN by independent particles, moved to HSE06's gap, without excitons, local fields, phonons or spin–orbit coupling", "program": "dft", "known_error": "In our tests on 54 crystals with direct gaps over 1.2 eV, it missed the refractive index measured below the gap by 3% on average, while Abbe numbers were about a quarter too high, and absorption near the edge was often only half the measured."}, "notes": ["If p, d or f levels of Hg form a band edge, spin–orbit coupling mixes them, which can brighten a weak or forbidden transition, though not one that parity forbids, and can shrink the spread between polarisations.", "The onsets rest on HSE06's gap, which is too narrow in such halides, and leave out excitons, which lower a real edge and so take back part of that error. In our tests on five, that gap lay from 1.5 eV under the measured edge of absorption to 0.3 above it.", "The remaining notes are on the crystal's structure and ground state.", "The gap of a halide in r²SCAN is typically 25 to 35% too narrow, by our tests.", "With spin–orbit coupling a gap in r²SCAN is usually too narrow, so it needn't be nearer the real one than the gap without."], "caution": "Some of these results are doubtful; see the notes after them.", "structure": {"cell": {"a": 4.257, "b": 5.994, "c": 12.566}, "sites": [["Ba", "4i", 0, 0, 0.337], ["Hg", "2a", 0, 0, 0], ["F", "4h", 0, 0.274, 0.5], ["F", "8l", 0, 0.2365, 0.1554]], "relaxed_in": "r²SCAN", "starting_structure": "a calculated one from the Alexandria database"}, "values": {"refractive_index_at_long_wavelengths": 1.58, "electronic_permittivity": 2.51, "refractive_index_at_589_nm": 1.6, "birefringence_at_long_wavelengths": 0.004, "birefringence_at_589_nm": 0.004, "abbe_number": 56, "onset_of_direct_absorption_at_1_per_μm_eV": 5.72, "onset_above_band_gap_eV": 0.64, "onset_of_direct_absorption_at_10_per_μm_eV": 6.01, "direct_absorption_at_589_nm_per_μm": 0, "efficiency_of_an_ideal_solar_cell_0.5_μm_thick_by_direct_absorption_percent": 0.0}, "ground_state": {"method": "r²SCAN", "program": "dft", "energy_above_hull_meV_per_atom": 42, "magnetic_order": "none"}, "notes_on_the_results": {"notes": ["Every transition is moved up by 1.38 eV, which makes the least direct gap 5.10 eV, as in HSE06. That is also its band gap, to within 0.02 eV.", "The transition across r²SCAN's least direct gap, at Γ, is forbidden or nearly so: its Kane energy 2|p|²/m is under 0.01 eV. The first transition at that point whose mean Kane energy is 1 eV or more lies 0.83 eV higher.", "Direct absorption that is under 1 per μm, but can still matter in a thick piece, begins at the least direct gap of 5.10 eV.", "Some polarisation reaches 1 per μm at 5.70 eV, and at 5.83 eV all of them do, a spread of 0.14 eV. By axis, it is first reached at 5.74 eV along a, 5.70 eV along b and 5.83 eV along c.", "Up to 12 eV, the mean ε₂, smoothed by 0.1 eV, has peaks of 1.3 at 6.4 eV and 1.3 at 8.0 eV.", "Spin–orbit coupling, which is left out, narrows the least direct gap by 0.16 eV, and may move the onsets by as much.", "The remaining notes are on the crystal's structure and ground state.", "The crystal lies 42 meV per atom above another structure of this formula, one from our own calculations in space group P-3."]}, "run_times": {"this_property": ["HSE06 single point with band energies (9 atoms, 48 k-points, bands at 3 k-points): 12 s on 16 vCPUs (Intel Xeon).", "r²SCAN single point with independent-particle optics (9 atoms, 120 k-points, 60-point k-mesh for the optics, 84 bands, k·p interpolation between the k-points): 72 s on 4 vCPUs (Intel Xeon).", "r²SCAN single point with independent-particle optics (9 atoms, 120 k-points, 1 k-point for the optics, 28 empty bands): 11 s on 4 vCPUs (Intel Xeon).", "Together these used 8.7 vCPU-minutes."]}}